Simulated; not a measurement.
{"material": "monolayer ZrSe₂ on Ti₃C₂Cl₂", "family": "contacts to monolayer semiconductors", "design": {"channel": "ZrSe2", "contact": "Ti3C2Cl2", "face": null}, "system": "monolayer ZrSe₂ on Ti₃C₂Cl₂", "channel": "ZrSe₂", "contact": "Ti₃C₂Cl₂", "contact_structure": "chlorine-ended MXene", "contact_face": "(0001)", "method": "One unstrained sheet on a slab of the contact, relaxed in r²SCAN+rVV10 by our DFT code, with 0.1 eV of Gaussian smearing, from a structure that the learned potential PET-MAD had chosen and relaxed. The free sheet's HSE06 band edges, with spin–orbit shifts from r²SCAN in VASP, are placed by the electrostatic potential at the sheet's innermost atoms. The values are the cells' weighted mean.", "check_against_measurements": {"summary": "Against published spectra of 18 monolayers on clean conductors (such as those of Bruix et al.), hole barriers were 0.20 eV off (root mean square, and 0.64 at worst), and the change from one channel to another 0.13 eV off, while three monolayer transistors' electron barriers (Xing et al. and Liu et al.) were 0.16 to 0.63 eV under the calculated ones. The change from one contact to another is much less sure: in those spectra it was 0.23 eV off, no better than predicting no change (0.20), and in devices, mostly of thicker flakes that were calculated as one sheet, it was 0.34 eV off against 0.42, a gain that rests on one laboratory's series, with only 5 of 14 large calculated changes measured at half their size or more. One more measured contact gave no result, as its relaxation didn't settle. A later comparison, with one spectrum each of MoSSe, WSSe, PtTe₂, phosphorene, arsenene and PbI₂ (such as that of Sakano et al.), was worse: their hole barriers were 0.38 eV off (0.73 for phosphorene), and a change of channel 0.41 eV, against 0.73 for predicting none. Beyond those, only the dichalcogenides of Mo and W, PtSe₂, InSe and GaSe were compared. The other properties, the metallic compounds and most of the other contacts weren't.", "properties": {"electron barrier": {"bar": "missed, with an error of 0.23 eV in a change of contact in spectra, against 0.20 for predicting no change, though it met the bar in devices and, over all the spectra, for a change of channel", "least_change_taken_as_resolved": "0.45 eV"}, "hole barrier": {"bar": "missed, with an error of 0.23 eV in a change of contact in spectra, against 0.20 for predicting no change, though it met the bar in devices and, over all the spectra, for a change of channel", "least_change_taken_as_resolved": "0.45 eV"}}, "failed": {"a barrier's change between two contacts, against spectra": "an error in a change of 0.23 eV, against a bar of 0.40 and 0.20 for predicting no change, though it beat that against devices"}}, "limits": "This is an ideal, clean and static contact to an undoped sheet, unlike a metal that is evaporated straight onto one. The free sheet's edges are moved rigidly, which leaves out the contact's screening of the gap and the mixing of their states. Barriers read from transistors can be far lower. Only pure Fe, Co and Ni have spin, and no charge density wave is looked for, though a contact's free top layer can relax into one. The sheet can shift one thin slab's work function by up to about 0.3 eV.", "definitions": "The electron barrier is the sheet's conduction edge less the Fermi level, and the hole barrier the Fermi level less its valence edge. The spacing is between the two facing planes of atoms. The work of separation parts the two without letting either relax.", "free_sheet": {"structure": "1T", "lattice_A": [3.792, 3.792], "ionisation_energy_eV": 6.015, "electron_affinity_eV": 4.972}, "values": {"electron_barrier_eV": 0.222, "hole_barrier_eV": 0.82, "work_function_of_slab_underside_eV": 4.527, "vacuum_level_change_on_adding_sheet_eV": 0.655, "rigid_work_of_separation_J_per_m2": 0.246, "spacing_between_outer_planes_A": 3.377}, "cells": [{"contact_thickness": "1 layer", "contact_strains": [-0.0056, -0.0056], "area_A2": 112.09, "weight": 0.862, "values": {"electron_barrier_eV": 0.219, "hole_barrier_eV": 0.824, "work_function_of_slab_underside_eV": 4.491, "vacuum_level_change_on_adding_sheet_eV": 0.686, "rigid_work_of_separation_J_per_m2": 0.248, "spacing_between_outer_planes_A": 3.378}, "largest_force_eV_per_A": 0.002, "structure_from_learned_potential": {"cell_A": [[11.377, 0.0, 0.0], [-5.688, 9.853, 0.0], [0.0, 0.0, 28.625]], "symbols": ["Zr", "Se", "Se", "Zr", "Se", "Se", "Zr", "Se", "Se", "Zr", "Se", "Se", "Zr", "Se", "Se", "Zr", "Se", "Se", "Zr", "Se", "Se", "Zr", "Se", "Se", "Zr", "Se", "Se", "Cl", "Cl", "Cl", "Cl", "Cl", "Cl", "Cl", "Cl", "Cl", "Cl", "Cl", "Cl", "Cl", "Ti", "Ti", "Ti", "Ti", "Ti", "Ti", "Ti", "Ti", "Ti", "Ti", "Ti", "Ti", "Ti", "C", "C", "C", "C", "C", "C", "C", "C", "C", "C", "C", "C", "C", "Ti", "Ti", "Ti", "Ti", "Ti", "Ti", "Ti", "Ti", "Ti", "Ti", "Ti", "Ti", "Ti", "C", "C", "C", "C", "C", "C", "C", "C", "C", "C", "C", "C", "C", "Ti", "Ti", "Ti", "Ti", "Ti", "Ti", "Ti", "Ti", "Ti", "Ti", "Ti", "Ti", "Ti", "Cl", "Cl", "Cl", "Cl", "Cl", "Cl", "Cl", "Cl", "Cl", "Cl", "Cl", "Cl", "Cl"], "positions_A": [[5.614, 3.834, 20.066], [5.615, 6.032, 21.623], [7.52, 4.932, 18.503], [3.716, 7.115, 20.062], [3.719, 9.311, 21.624], [5.62, 8.214, 18.492], [1.818, 10.397, 20.067], [1.824, 12.597, 21.624], [3.72, 11.491, 18.503], [9.408, 3.828, 20.065], [9.41, 6.027, 21.623], [11.308, 4.927, 18.492], [7.511, 7.116, 20.065], [7.512, 9.312, 21.626], [9.407, 8.217, 18.492], [5.614, 10.396, 20.065], [5.62, 12.596, 21.622], [7.512, 11.497, 18.492], [13.199, 3.83, 20.06], [13.2, 6.028, 21.619], [15.1, 4.936, 18.494], [11.3, 7.113, 20.061], [11.301, 9.309, 21.623], [13.196, 8.214, 18.494], [9.403, 10.4, 20.065], [9.408, 12.599, 21.623], [11.301, 11.503, 18.506], [-0.002, 0.005, 15.061], [3.066, 0.754, 15.059], [0.872, 3.034, 15.06], [-1.322, 5.307, 15.055], [-3.507, 7.576, 15.06], [6.131, 1.513, 15.041], [3.938, 3.781, 15.053], [1.749, 6.062, 15.064], [-0.435, 8.336, 15.059], [9.185, 2.28, 15.042], [6.994, 4.542, 15.042], [4.81, 6.817, 15.059], [2.629, 9.1, 15.053], [4.378, 8.591, 13.359], [-3.938, 9.348, 13.361], [-0.435, 1.77, 13.356], [8.751, 4.045, 13.351], [6.562, 6.318, 13.356], [4.814, 0.251, 13.355], [2.625, 2.525, 13.359], [0.438, 4.802, 13.36], [-1.751, 7.075, 13.359], [7.879, 1.011, 13.35], [5.687, 3.283, 13.35], [3.5, 5.558, 13.36], [1.314, 7.832, 13.36], [9.63, 0.504, 12.305], [1.314, 1.262, 12.308], [-0.873, 3.538, 12.306], [-3.063, 5.813, 12.305], [6.127, 8.085, 12.308], [4.374, 2.018, 12.304], [2.188, 4.294, 12.309], [0.001, 6.568, 12.309], [-2.188, 8.841, 12.308], [7.44, 2.779, 12.301], [5.25, 5.053, 12.305], [3.064, 7.325, 12.309], [0.876, 9.597, 12.305], [0.001, 0.002, 11.03], [3.062, 0.759, 11.03], [0.876, 3.034, 11.03], [-1.312, 5.309, 11.03], [-3.501, 7.582, 11.03], [6.126, 1.516, 11.028], [3.936, 3.792, 11.03], [1.75, 6.065, 11.031], [-0.437, 8.338, 11.03], [9.191, 2.276, 11.028], [7.0, 4.551, 11.028], [4.813, 6.823, 11.03], [2.626, 9.095, 11.03], [4.376, 8.59, 9.754], [-3.938, 9.347, 9.754], [-0.438, 1.768, 9.754], [8.752, 4.042, 9.754], [6.564, 6.316, 9.754], [4.813, 0.253, 9.754], [2.625, 2.526, 9.754], [0.438, 4.8, 9.754], [-1.75, 7.074, 9.754], [7.876, 1.01, 9.754], [5.688, 3.284, 9.754], [3.501, 5.558, 9.754], [1.313, 7.832, 9.754], [9.627, 0.505, 8.704], [1.313, 1.263, 8.704], [-0.875, 3.537, 8.704], [-3.063, 5.811, 8.704], [6.126, 8.084, 8.704], [4.376, 2.021, 8.704], [2.188, 4.295, 8.704], [0.0, 6.568, 8.704], [-2.188, 8.842, 8.704], [7.439, 2.779, 8.704], [5.251, 5.053, 8.704], [3.063, 7.326, 8.704], [0.875, 9.6, 8.704], [0.0, 0.0, 7.0], [3.063, 0.758, 7.0], [0.875, 3.032, 7.0], [-1.313, 5.305, 7.0], [-3.501, 7.579, 7.0], [6.126, 1.516, 7.0], [3.938, 3.79, 7.0], [1.75, 6.063, 7.0], [-0.438, 8.337, 7.0], [9.189, 2.274, 7.0], [7.001, 4.547, 7.0], [4.813, 6.821, 7.0], [2.625, 9.095, 7.0]]}, "structure_after_dft": {"cell_A": [[11.377, 0.0, 0.0], [-5.688, 9.853, 0.0], [0.0, 0.0, 28.625]], "symbols": ["Zr", "Se", "Se", "Zr", "Se", "Se", "Zr", "Se", "Se", "Zr", "Se", "Se", "Zr", "Se", "Se", "Zr", "Se", "Se", "Zr", "Se", "Se", "Zr", "Se", "Se", "Zr", "Se", "Se", "Cl", "Cl", "Cl", "Cl", "Cl", "Cl", "Cl", "Cl", "Cl", "Cl", "Cl", "Cl", "Cl", "Ti", "Ti", "Ti", "Ti", "Ti", "Ti", "Ti", "Ti", "Ti", "Ti", "Ti", "Ti", "Ti", "C", "C", "C", "C", "C", "C", "C", "C", "C", "C", "C", "C", "C", "Ti", "Ti", "Ti", "Ti", "Ti", "Ti", "Ti", "Ti", "Ti", "Ti", "Ti", "Ti", "Ti", "C", "C", "C", "C", "C", "C", "C", "C", "C", "C", "C", "C", "C", "Ti", "Ti", "Ti", "Ti", "Ti", "Ti", "Ti", "Ti", "Ti", "Ti", "Ti", "Ti", "Ti", "Cl", "Cl", "Cl", "Cl", "Cl", "Cl", "Cl", "Cl", "Cl", "Cl", "Cl", "Cl", "Cl"], "positions_A": [[5.618, 3.839, 19.997], [5.615, 6.03, 21.559], [7.521, 4.934, 18.432], [3.721, 7.122, 19.989], [3.72, 9.308, 21.559], [5.622, 8.216, 18.42], [1.824, 10.403, 19.997], [1.827, 12.594, 21.559], [3.723, 11.491, 18.431], [9.414, 3.835, 19.996], [9.414, 6.025, 21.558], [11.31, 4.926, 18.416], [7.515, 7.122, 19.998], [7.514, 9.31, 21.564], [9.406, 8.218, 18.42], [5.619, 10.403, 19.998], [5.623, 12.596, 21.558], [7.513, 11.497, 18.42], [13.204, 3.837, 19.987], [13.202, 6.026, 21.552], [15.102, 4.937, 18.419], [11.306, 7.119, 19.987], [11.305, 9.305, 21.558], [13.197, 8.214, 18.418], [9.408, 10.405, 19.998], [9.409, 12.597, 21.558], [11.3, 11.503, 18.434], [-0.0, 0.006, 15.052], [3.069, 0.754, 15.05], [0.872, 3.034, 15.052], [-1.321, 5.308, 15.046], [-3.505, 7.576, 15.052], [6.134, 1.514, 15.027], [3.94, 3.78, 15.043], [1.751, 6.063, 15.058], [-0.432, 8.338, 15.051], [9.186, 2.282, 15.03], [6.994, 4.542, 15.03], [4.812, 6.817, 15.051], [2.632, 9.102, 15.044], [4.377, 8.59, 13.35], [-3.938, 9.347, 13.352], [-0.437, 1.77, 13.347], [8.75, 4.044, 13.341], [6.562, 6.316, 13.347], [4.814, 0.251, 13.346], [2.625, 2.525, 13.35], [0.437, 4.801, 13.352], [-1.751, 7.074, 13.35], [7.878, 1.011, 13.34], [5.688, 3.283, 13.34], [3.5, 5.557, 13.351], [1.314, 7.832, 13.351], [9.63, 0.505, 12.316], [1.313, 1.262, 12.319], [-0.874, 3.538, 12.317], [-3.064, 5.813, 12.316], [6.126, 8.085, 12.319], [4.374, 2.019, 12.315], [2.187, 4.294, 12.32], [0.0, 6.569, 12.321], [-2.189, 8.841, 12.319], [7.439, 2.779, 12.311], [5.249, 5.054, 12.316], [3.064, 7.326, 12.32], [0.876, 9.598, 12.316], [0.001, -0.0, 11.049], [3.062, 0.757, 11.049], [0.876, 3.032, 11.05], [-1.312, 5.306, 11.049], [-3.501, 7.58, 11.049], [6.126, 1.515, 11.046], [3.937, 3.79, 11.048], [1.75, 6.063, 11.05], [-0.437, 8.336, 11.049], [9.19, 2.274, 11.046], [7.001, 4.548, 11.046], [4.813, 6.821, 11.049], [2.626, 9.093, 11.048], [4.376, 8.59, 9.778], [-3.938, 9.347, 9.778], [-0.438, 1.768, 9.778], [8.752, 4.042, 9.778], [6.564, 6.316, 9.778], [4.813, 0.253, 9.778], [2.625, 2.526, 9.778], [0.438, 4.8, 9.778], [-1.75, 7.074, 9.778], [7.876, 1.01, 9.778], [5.688, 3.284, 9.778], [3.501, 5.558, 9.778], [1.313, 7.832, 9.778], [9.627, 0.505, 8.751], [1.313, 1.263, 8.751], [-0.875, 3.537, 8.751], [-3.063, 5.811, 8.751], [6.126, 8.084, 8.751], [4.376, 2.021, 8.751], [2.188, 4.295, 8.751], [0.0, 6.568, 8.751], [-2.188, 8.842, 8.751], [7.439, 2.779, 8.751], [5.251, 5.053, 8.751], [3.063, 7.326, 8.751], [0.875, 9.6, 8.751], [0.0, 0.0, 7.046], [3.063, 0.758, 7.046], [0.875, 3.032, 7.046], [-1.313, 5.305, 7.046], [-3.501, 7.579, 7.046], [6.126, 1.516, 7.046], [3.938, 3.79, 7.046], [1.75, 6.063, 7.046], [-0.438, 8.337, 7.046], [9.189, 2.274, 7.046], [7.001, 4.547, 7.046], [4.813, 6.821, 7.046], [2.625, 9.095, 7.046]]}}, {"contact_thickness": "1 layer", "contact_strains": [0.035, 0.035], "area_A2": 37.36, "weight": 0.138, "values": {"electron_barrier_eV": 0.246, "hole_barrier_eV": 0.796, "work_function_of_slab_underside_eV": 4.756, "vacuum_level_change_on_adding_sheet_eV": 0.458, "rigid_work_of_separation_J_per_m2": 0.232, "spacing_between_outer_planes_A": 3.373}, "largest_force_eV_per_A": 0.001, "structure_from_learned_potential": {"cell_A": [[0.0, 6.568, 0.0], [-5.688, -3.284, 0.0], [0.0, 0.0, 28.421]], "symbols": ["Zr", "Se", "Se", "Zr", "Se", "Se", "Zr", "Se", "Se", "Cl", "Cl", "Cl", "Cl", "Ti", "Ti", "Ti", "Ti", "C", "C", "C", "C", "Ti", "Ti", "Ti", "Ti", "C", "C", "C", "C", "Ti", "Ti", "Ti", "Ti", "Cl", "Cl", "Cl", "Cl"], "positions_A": [[-7.941, 1.578, 19.867], [-7.935, 3.779, 21.421], [-6.042, 2.673, 18.302], [-4.146, 1.578, 19.86], [-4.146, 3.776, 21.421], [-2.245, 2.684, 18.294], [-6.043, 4.864, 19.857], [-6.038, 7.059, 21.421], [-4.139, 5.964, 18.29], [-0.005, 3.286, 14.866], [-2.848, 1.636, 14.86], [0.003, 0.006, 14.851], [-2.842, -1.645, 14.865], [-4.74, 1.642, 13.196], [-1.895, 3.285, 13.199], [-4.738, -1.64, 13.197], [-1.896, 0.0, 13.196], [-3.792, 0.0, 12.19], [-0.948, 1.643, 12.192], [-3.792, 3.285, 12.192], [-0.948, 4.926, 12.191], [-0.001, 3.285, 10.933], [-2.845, 1.643, 10.933], [-0.0, 0.001, 10.932], [-2.845, -1.642, 10.933], [-4.74, 1.642, 9.676], [-1.896, 3.284, 9.676], [-4.74, -1.642, 9.676], [-1.896, 0.0, 9.676], [-3.792, 0.0, 8.668], [-0.948, 1.642, 8.668], [-3.792, 3.284, 8.668], [-0.948, 4.926, 8.668], [0.0, 3.284, 7.0], [-2.844, 1.642, 7.0], [0.0, 0.0, 7.0], [-2.844, -1.642, 7.0]]}, "structure_after_dft": {"cell_A": [[0.0, 6.568, 0.0], [-5.688, -3.284, 0.0], [0.0, 0.0, 28.421]], "symbols": ["Zr", "Se", "Se", "Zr", "Se", "Se", "Zr", "Se", "Se", "Cl", "Cl", "Cl", "Cl", "Ti", "Ti", "Ti", "Ti", "C", "C", "C", "C", "Ti", "Ti", "Ti", "Ti", "C", "C", "C", "C", "Ti", "Ti", "Ti", "Ti", "Cl", "Cl", "Cl", "Cl"], "positions_A": [[-7.937, 1.583, 19.815], [-7.936, 3.778, 21.368], [-6.046, 2.671, 18.242], [-4.143, 1.583, 19.798], [-4.148, 3.772, 21.368], [-2.245, 2.686, 18.234], [-6.04, 4.869, 19.796], [-6.036, 7.054, 21.369], [-4.14, 5.962, 18.23], [-0.004, 3.287, 14.87], [-2.848, 1.635, 14.862], [0.005, 0.008, 14.851], [-2.84, -1.645, 14.868], [-4.741, 1.641, 13.198], [-1.896, 3.284, 13.2], [-4.739, -1.64, 13.199], [-1.896, -0.0, 13.198], [-3.792, 0.0, 12.206], [-0.948, 1.643, 12.206], [-3.792, 3.285, 12.207], [-0.948, 4.926, 12.206], [-0.0, 3.284, 10.952], [-2.844, 1.642, 10.952], [0.0, 0.0, 10.951], [-2.844, -1.642, 10.952], [-4.74, 1.642, 9.696], [-1.896, 3.284, 9.696], [-4.74, -1.642, 9.696], [-1.896, 0.0, 9.696], [-3.792, 0.0, 8.705], [-0.948, 1.642, 8.705], [-3.792, 3.284, 8.705], [-0.948, 4.926, 8.705], [0.0, 3.284, 7.037], [-2.844, 1.642, 7.037], [0.0, 0.0, 7.037], [-2.844, -1.642, 7.037]]}}], "notes_on_the_results": {"notes": ["in the slab's own method the sheet's conduction edge lies at +0.05 eV from the Fermi level, so with 0.1 eV of smearing electrons enter that band and hold the Fermi level there; the electron barrier uses HSE06's edge with its spin–orbit shift, which lies at +0.18 eV from that one"]}, "run_times": ["starting structure from the learned potential PET-MAD, 2 runs (37 to 118 atoms): 18 to 32 s each on 16 vCPUs (AMD EPYC, Intel Xeon).", "r²SCAN+rVV10 relaxation in our DFT code (118 atoms): 258 s on 60 vCPUs (AMD EPYC).", "r²SCAN+rVV10 single point in our DFT code (118 atoms): 445 s on 60 vCPUs (Intel Xeon).", "r²SCAN+rVV10 single points on the whole and its two parts in our DFT code (118 atoms): 153 s on 60 vCPUs (AMD EPYC).", "r²SCAN+rVV10 relaxation in our DFT code (37 atoms): 116 s on 16 vCPUs (AMD EPYC).", "r²SCAN+rVV10 single point in our DFT code (37 atoms): 250 s on 16 vCPUs (Intel Xeon).", "r²SCAN+rVV10 single points on the whole and its two parts in our DFT code (37 atoms): 74 s on 16 vCPUs (AMD EPYC)."]}